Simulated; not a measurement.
{"formula": "Ca2LuRuO6", "space_group": "P2_1/c", "property": "effective masses", "method": {"name": "r²SCAN without spin–orbit coupling or phonons, as the bare bands' conductivity masses, averaged over each edge's carriers at 300 K", "program": "The DFT code and BoltzTraP2 26.3.1", "known_error": "We have no test on magnets or on bands as narrow as its holes', whose masses depend strongly on the functional, and whose real carriers often hop as small polarons."}, "notes": ["A carrier's mass is the harmonic mean over directions.", "The distance to the next band is the least at one k-point, among the states within 0.1 eV of the edge.", "r²SCAN puts lutetium's filled 4f level too high, so it may form the valence top here or mix into it, where a real crystal's doesn't.", "The moments are held in their order, which a real crystal may have lost at 300 K. Another order, even of nearly the same energy, can halve or double a heavy mass.", "Values are capped at 50 mₑ. A heavier mass is only rough, and the interpolation's noise can make it far too light.", "Coordinates of k are in the reciprocal axes of the conventional cell.", "The remaining notes are on the crystal's structure and ground state.", "r²SCAN can choose the wrong magnetic order, or give one to a crystal that really has none."], "caution": "Some of these results are doubtful; see the notes after them.", "values": {"electron_mass_mₑ": 1.1, "electron_masses_by_direction_mₑ": {"along b": 0.63, "along a": 0.93, "normal to the ab plane": "over 50"}, "electron_density_of_states_mass_mₑ": 2.4, "effective_density_of_conduction_states_at_300_K_per_cm3": 9.3e+19, "conduction_bottom_at": "zone-boundary point k = (0, 0, 0.5)", "distance_to_the_next_conduction_band_of_its_spin_eV": 0.21, "hole_mass_mₑ": 4.6, "hole_masses_by_direction_mₑ": {"along b": 3.1, "at 12° from a": 4.9, "at 12° from the normal to the ab plane": 8.0}, "hole_density_of_states_mass_mₑ": 5.3, "effective_density_of_valence_states_at_300_K_per_cm3": 3.1e+20, "valence_top_at": "zone-boundary point k = (0.5, 0.5, 0)", "distance_to_the_next_valence_band_of_its_spin_eV": 0.04}, "structure": {"cell": {"a": 5.507, "b": 5.71, "c": 9.599, "beta": 124.59}, "sites": [["Ca", "4e", 0.2649, 0.056, 0.7494], ["Lu", "2a", 0, 0, 0], ["Ru", "2d", 0.5, 0, 0.5], ["O", "4e", 0.1609, 0.0386, 0.2651], ["O", "4e", 0.2659, 0.6888, 0.0523], ["O", "4e", 0.3746, 0.2156, 0.0578]], "relaxed_in": "r²SCAN", "starting_structure": "a calculated one from the Open Quantum Materials Database"}, "ground_state": {"method": "r²SCAN", "program": "dft", "energy_above_hull_meV_per_atom": 0, "magnetic_order": "antiferromagnetic"}, "notes_on_the_results": {"notes": ["Electrons, whose edge lies at the zone-boundary point k = (0, 0, 0.5): 0.63 mₑ along b, 0.93 along a and 1100 normal to the ab plane, with a harmonic mean of 1.13. Their density-of-states mass, with all bands and valleys, is 2.39 mₑ. At the edge's own wavevector, the next band of its spin lies 0.45 eV higher. Among the states within 0.1 eV of the edge, that vertical distance falls to about 0.21 eV.", "The gap of these bands, 1.16 eV, is well under HSE06's, 2.45, so their edges may be other states than the real ones, or have other shapes.", "The remaining notes are on the crystal's structure and ground state.", "Learned potentials relaxed some other structures of this formula and put them higher, and DFT didn't calculate them, so one may still be lower.", "Without a U, the gap in r²SCAN of a compound with moments on an open d shell can be several times too narrow.", "The ground state leaves out spin–orbit coupling, which is strong on Ru, and can change or remove the moments, and with them the order and any gap."]}, "run_times": {"this_property": ["r²SCAN single point with band energies, 5 runs (20 atoms, 150 k-points, spin-polarised): from 48 s (bands at 320 k-points) to 83 s (bands at 310 k-points) on 16 vCPUs (AMD EPYC), summing to 4.9 min.", "BoltzTraP2, band interpolation and Boltzmann transport (20 atoms, 12 bands, 648 irreducible k-points): 14 s on 4 vCPUs (AMD EPYC).", "Together these used 79 vCPU-minutes."]}}